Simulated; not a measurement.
{"formula": "LiCoO2", "space_group": "R-3m", "property": "the electronic and static permittivities, Born charges and optical vibrations at Γ", "method": {"name": "the dielectric response, starting from the crystal as relaxed in r²SCAN+rVV10", "program": "our DFT code", "run_in": "r²SCAN+rVV10", "as_run": ["Our DFT code calculated the response to a field by perturbation theory in r²SCAN, and the vibrations at Γ from displacements in r²SCAN+rVV10, for the relaxed crystal."], "by_quantity": ["birefringence: r²SCAN, of the electrons alone, at long wavelengths; in size", "electronic permittivity: r²SCAN", "refractive index: r²SCAN, of the electrons alone, at long wavelengths"], "in_general": "Perturbation theory gives the electronic permittivity and, except in most magnets, the Born charges. Where it can't take the ground state's functional, another stands in. Harmonic vibrations give the ions' part. Against measurements, r²SCAN's electronic permittivity was typically 5% off (HSE06's 2%), at worst 31% high or 66% low, and the top frequency 3%. Across 120 crystals, r²SCAN's static permittivity was typically 4% off below 20, and 21% above. Our DFT code gives the electrons' response and force constants. A repeat uses VASP. Our own scripts take slopes where runs give only forces or Berry phases, impose symmetry and sum rules, find the modes, and apply Gonze and Lee's formulas."}, "notes": ["Our DFT code calculated the response to a field by perturbation theory in r²SCAN, and the vibrations at Γ from displacements in r²SCAN+rVV10, for the relaxed crystal."], "values": {"electronic_permittivity": "6.0 (in r²SCAN)", "static_permittivity": 12.7, "refractive_index": "2.45 (in r²SCAN)", "birefringence": "0.693 (in r²SCAN)", "lowest_optical_vibration_at_Γ_in_cm⁻¹": 260, "highest_vibration_at_Γ_without_the_longitudinal_shift_in_cm⁻¹": 613, "highest_vibration_at_Γ_with_the_longitudinal_shift_in_cm⁻¹": 693}, "structure": {"cell": {"a": 2.802, "c": 13.874}, "sites": [["Li", "3a", 0, 0, 0], ["Co", "3b", 0, 0, 0.5], ["O", "6c", 0, 0, 0.24]], "relaxed_in": "r²SCAN+rVV10", "starting_structure": "a measured one from the Crystallography Open Database"}, "notes_on_the_results": {"notes": ["Electronic permittivity ε∞, with the ions held: 7.07 in the plane of a and b and 3.87 along c, with a mean of 6.00. Well below the gap and above the vibrations, the mean gives a refractive index of 2.450, and the birefringence is 0.693, with the lower index for a field along c.", "Born charges in e, as means over directions: Li +1.32 (principal values +1.15, +1.15 and +1.67), Co +2.30 (principal values +1.03, +2.93 and +2.93), O −1.81 (principal values −2.04, −2.04 and −1.35).", "Static permittivity, with the ions free and the cell held: 14.4 in the plane of a and b and 9.31 along c, with a mean of 12.7. Of the 6.72 that the ions add to the mean, 2.60 comes from the vibration at 260 cm⁻¹ (kinetic energy 93% Li), 2.31 from that at 557 cm⁻¹ (66% O and 34% Co) and 1.70 from that at 420 cm⁻¹ (87% Li and 13% O). The polar vibrations' mean frequency, weighted by what each adds and taken over inverse squares, is 347 cm⁻¹.", "Optical vibrations at Γ, without the longitudinal shift, in cm⁻¹: 260* (×2), 420*, 501 (×2), 557* (×2), 590*, 613. Those marked * are infrared-active. The lowest one's kinetic energy is 93% Li, and the highest one's 100% O. With the field that a long polar wave brings, the highest frequency in any direction is 693 cm⁻¹, and that vibration's kinetic energy is 56% O, 30% Li and 13% Co."]}, "run_times": {"this_calculation": ["Our DFT code, r²SCAN+rVV10 finite-difference Γ-point phonons with their ground state (4 atoms, 500 k-points): 2.6 min on 4 vCPUs (Intel Xeon).", "Our DFT code, r²SCAN DFPT permittivity and Born charges with their ground state (4 atoms, 500 k-points, 600-point k-mesh for the field's response in a reduced basis): 62 s on 4 vCPUs (AMD EPYC).", "Together these used 14 vCPU-minutes."]}}